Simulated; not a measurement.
{"formula": "HgHI", "space_group": "C2", "property": "effective masses", "method": {"name": "r²SCAN+rVV10 without spin–orbit coupling or phonons, as the bare bands' conductivity masses, averaged over each edge's carriers at 300 K", "program": "The DFT code and BoltzTraP2 26.3.1", "known_error": "We have no test on bands as narrow as its holes', whose masses depend strongly on the functional, and whose real carriers often hop as small polarons, while in our tests the electrons' masses of 12 semiconductors were 8% off HSE06's."}, "notes": ["The layers lie in the ab plane.", "A carrier's mass is the harmonic mean over directions.", "The distance to the next band is the least at one k-point, among the states within 0.1 eV of the edge.", "Spin–orbit coupling on its heavy atoms can change the masses markedly.", "Coordinates of k are in the reciprocal axes of the conventional cell.", "The remaining notes are on the crystal's structure and ground state.", "The gap in r²SCAN+rVV10 is typically 20 to 30% too narrow, by our tests.", "With spin–orbit coupling a gap in r²SCAN+rVV10 is usually too narrow, so it needn't be nearer the real one than the gap without."], "caution": "Some of these results are doubtful; see the notes after them.", "structure": {"cell": {"a": 4.304, "b": 7.372, "c": 11.262, "beta": 91.26}, "sites": [["Hg", "4c", 0.0689, 0, 0.3874], ["H", "4c", 0.0739, 0.0036, 0.0178], ["I", "4c", 0.0142, 0.6635, 0.2364]], "relaxed_in": "r²SCAN+rVV10", "starting_structure": "a calculated one from the Open Quantum Materials Database"}, "values": {"electron_mass_mₑ": 0.8, "electron_masses_by_direction_mₑ": {"along b": 0.5, "normal to the bc plane": 0.69, "along c": 3.4}, "electron_mass_within_layers_mₑ": 0.58, "electron_density_of_states_mass_mₑ": 1.5, "effective_density_of_conduction_states_at_300_K_per_cm3": 4.7e+19, "conduction_bottom_at": "zone-boundary point k = (0.5, 0.5, −0.5)", "distance_to_the_next_conduction_band_eV": 1.31, "hole_mass_mₑ": 4.9, "hole_masses_by_direction_mₑ": {"at 20° from the normal to the bc plane": 4.0, "along b": 4.1, "along [10−1]": 8.0}, "hole_mass_within_layers_mₑ": 4.2, "hole_density_of_states_mass_mₑ": 11, "effective_density_of_valence_states_at_300_K_per_cm3": 8.7e+20, "valence_top_at": "near k = (0.25, 0.01, −0.4)", "distance_to_the_next_valence_band_eV": 0.04}, "ground_state": {"method": "r²SCAN+rVV10", "program": "dft", "energy_above_hull_meV_per_atom": 41, "magnetic_order": "none"}, "notes_on_the_results": {"notes": ["HSE06 puts the conduction bottom at Γ, so the electrons' masses may differ from these.", "The remaining notes are on the crystal's structure and ground state.", "The crystal's relaxation began in space group P1 with 6 atoms in the primitive cell, and ended within 0.03 Å of the higher symmetry of space group C2."]}, "run_times": {"this_property": ["r²SCAN+rVV10 single point with band energies, 5 runs (6 atoms, 60 k-points): from 9 s (bands at 164 k-points) to 31 s (bands at 301 k-points) on 16 vCPUs, summing to 90 s.", "r²SCAN+rVV10 single point with band energies (6 atoms, 60 k-points, bands at 1 k-point): 14 s on 4 vCPUs (Intel Xeon).", "BoltzTraP2, band interpolation and Boltzmann transport (6 atoms, 6 bands, 686 irreducible k-points): 14 s on 4 vCPUs (AMD EPYC).", "Together these used 26 vCPU-minutes."]}}